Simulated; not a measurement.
{"formula": "CH4LiO3P", "space_group": "P2_1/c", "property": "relaxed structure and formation energy", "method": {"name": "r²SCAN+rVV10", "program": "dft", "known_error": "On molecular and organic crystals with hydrogen in our tests, none with a Hubbard U, it put 14 formation energies 0.1 eV per atom below their measured enthalpies, and made volumes 5% too small, on average. Its competing phases and elements may have used any of our builds. Put on one zero, their energies agreed within 0.13 meV per atom in nine of ten, but about one magnetic run in fifty ended in another state."}, "notes": ["The hull is built from a list of measured and predicted phases of these elements, in the same method. Most of those were relaxed by a learned potential and then loosely by DFT, which in a few left the potential's cell as it was.", "The formation energy leaves out zero-point energy, which matters with so much hydrogen.", "The groups are judged by their atoms' distances, and leave out bonds to metals.", "A label such as H1 counts that element's sites, in the structure's order.", "The formation energy is relative to bcc Li, H₂ molecules, graphite, black P (measured enthalpies usually start from red P or else from white P, which lies higher) and O₂ molecules.", "Our list of phases has no other structure of this formula, so none was compared.", "The gap in r²SCAN+rVV10 is typically 20 to 30% too narrow, by our tests."], "values": {"formation_energy_eV_per_atom": -1.35, "energy_above_hull_meV_per_atom": 27, "cohesive_energy_eV_per_atom": 4.43, "band_gap_eV": 6.36, "gap_is_direct": false, "least_direct_gap_eV": 6.61, "density_g_per_cm3": 1.75, "volume_Å3_per_atom": 9.66, "magnetic_order": "none", "covalent_groups_of_non_metals_per_formula_unit": {"CH4O3P": 1}, "dimensions_of_bonding": 2, "is_polar": false, "nearest_neighbours_Å": {"H–O": 1.0, "H–C": 1.09, "P–O": 1.51, "Li–O": 1.89}, "neighbours": {"Li": "4 O at 1.89 to 2.02 Å [LiO₄ tetrahedron, angles 93 to 123°]", "H1": "1 O at 1.00 Å, facing 1 O at 1.62 Å (O–H···O 170°)", "H2, H3 and H4": "1 C at 1.09 Å", "C": "3 H at 1.09 Å and 1 P at 1.79 Å", "P": "3 O (1 at 1.51, 1 at 1.53 and 1 at 1.58 Å) and 1 C at 1.79 Å", "O1 and O2": "1 P at 1.51 to 1.53 Å and 2 Li at 1.89 to 2.02 Å", "O3": "1 H at 1.00 Å and 1 P at 1.58 Å"}, "shortest_distances_of_other_pairs_Å": {"Li–Li": 2.73}, "lowest_mixture_of_other_formulas": [{"formula": "CH4", "space_group": "I-43m", "share_of_atoms": 0.5, "formation_energy_eV_per_atom": -0.258, "structure_is_from": "the Materials Project"}, {"formula": "LiPO3", "space_group": "C2/c", "share_of_atoms": 0.5, "formation_energy_eV_per_atom": -2.496, "structure_is_from": "our own calculations"}], "energy_above_that_mixture_meV_per_atom": 27}, "measured": ["Measured at 85 K: a = 9.267 Å, b = 4.604 Å, c = 9.384 Å and β = 96.12° (Mermer and Starynowicz, Acta Crystallographica B, 2011; COD 2104981). The relaxed volume is 2.9% smaller. In the measured cell, the relaxed fractional coordinates put every atom but H within 0.08 Å of its measured place, and every H within 0.27 Å. A measured place of H is often rough, above all where it was found with X-rays, which hardly see H and put it too near the atom that it is bonded to.", "Measured: volume 9.95 Å³/atom (85 K, diffraction)."], "structure": {"cell": {"a": 9.185, "b": 4.577, "c": 9.256, "beta": 96.82}, "sites": [["Li", "4e", 0.0062, 0.0949, 0.1405], ["H", "4e", 0.2244, 0.6734, 0.538], ["H", "4e", 0.3368, 0.1298, 0.7691], ["H", "4e", 0.4085, 0.0107, 0.2973], ["H", "4e", 0.4489, 0.221, 0.9339], ["C", "4e", 0.3648, 0.1995, 0.35], ["P", "4e", 0.2044, 0.0953, 0.429], ["O", "4e", 0.0962, 0.5586, 0.8189], ["O", "4e", 0.1415, 0.1329, 0.9945], ["O", "4e", 0.2595, 0.6219, 0.057]], "relaxed_in": "r²SCAN+rVV10", "before_relaxation": {"source": "a measured one from the Crystallography Open Database", "space_group": "P2_1/c", "cell": {"a": 9.267, "b": 4.604, "c": 9.384, "beta": 96.12}, "sites": [["Li", "4e", 0.0074, 0.1005, 0.1406], ["H", "4e", 0.2233, 0.6903, 0.5103], ["H", "4e", 0.3274, 0.135, 0.7646], ["H", "4e", 0.4083, 0.0167, 0.2962], ["H", "4e", 0.4421, 0.2171, 0.9306], ["C", "4e", 0.362, 0.2036, 0.3461], ["P", "4e", 0.2026, 0.1008, 0.4253], ["O", "4e", 0.0962, 0.5519, 0.8178], ["O", "4e", 0.1404, 0.1303, 0.9906], ["O", "4e", 0.2569, 0.6148, 0.0505]]}}, "notes_on_the_results": {"notes": ["DFT reaches this structure both by itself and after a learned potential has taken the relaxation's first steps. No distortion of lower symmetry was looked for, except any that an order of spins or orbitals brings, so the crystal may be unstable against one.", "Through its 4 O, Li shares an edge with 1 Li, and corners with 2 Li (Li–O–Li 108°) and 4 P. Through its 1 C and 3 O, P shares corners with 4 Li.", "The strongest bonds, judged by their lengths, form layers, and the shortest contact between those is H–H at 2.49 Å. Between atoms other than H it is C–O at 3.47 Å.", "The relaxed crystal is itself among the listed phases, one from the Materials Project, and the Materials Project or the COD lists a sample in its space group.", "No moments survive from a start with parallel spins.", "The band gap is indirect, from a point near k = (0, 0.44, 0) to Γ. The least direct gap lies at Γ. Here k is in the reciprocal axes of the conventional cell."]}, "run_times": {"relaxation_and_ground_state": ["The learned potential PET-MAD, first guess at the structure, which DFT may not use (40 atoms): 31 s on 4 vCPUs (AMD EPYC).", "r²SCAN+rVV10 single point, 2 runs (40 atoms, 24 k-points, spin-polarised): 8 to 9 s each on 16 vCPUs (AMD EPYC).", "r²SCAN+rVV10 relaxation, 4 runs (40 atoms): from 11 s (18 k-points, 7 steps) to 29 s (24 k-points, 13 steps) on 16 vCPUs (AMD EPYC), summing to 67 s.", "r²SCAN+rVV10 single point with band energies, 3 runs (40 atoms, 24 k-points): from 10 s (bands at 27 k-points) to 18 s (bands at 84 k-points) on 16 vCPUs (AMD EPYC), summing to 40 s.", "Together these used 35 vCPU-minutes."]}}